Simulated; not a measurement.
{"formula": "ScNi4Ga8", "space_group": "I4/mmm", "property": "electric field gradients and quadrupole couplings", "method": {"name": "r²SCAN", "program": "our DFT code", "known_error": "In our tests on 74 crystals, 83 quadrupole couplings of various elements lay typically 10% from the measured ones, and within 25% four times in five, though small ones can be far off."}, "notes": ["The gradients are for atoms at rest. Vzz is the tensor's principal value of largest size. A coupling is the size of eQVzz/h, for the isotope's tabulated quadrupole moment Q (Stone, IAEA, INDC(NDS)-0833, 2021). A site's number counts its element's sites in the structure's order.", "The gradient at Ni is less sure than the known error says. In our repeats of gradients over 0.3 × 10²¹ V/m² that passed our other checks, our DFT code's and VASP's sizes differed by over a quarter at 17 of 48 sites of Ni and 12 of 44 of Ir, against 4% of all others."], "caution": "Some of these results are doubtful; see the notes after them.", "structure": {"cell": {"a": 8.378, "c": 5.116}, "sites": [["Sc", "2a", 0, 0, 0], ["Ni", "8f", 0.25, 0.25, 0.25], ["Ga", "8i", 0.338, 0, 0], ["Ga", "8j", 0.2787, 0.5, 0]], "relaxed_in": "r²SCAN", "starting_structure": "a guess, made by putting other elements into a known structure and scaling its cell"}, "values": {"sites": {"Sc": {"Vzz_1e21_V_per_m2": 1.68, "asymmetry": 0.0, "isotope": "45Sc", "quadrupole_coupling_size_MHz": 8.93, "highest_NQR_line_MHz": 1.91}, "Ni": {"Vzz_1e21_V_per_m2": -2.74, "asymmetry": 0.1, "isotope": "61Ni", "quadrupole_coupling_size_MHz": 10.7, "highest_NQR_line_MHz": 5.38}, "Ga1": {"Vzz_1e21_V_per_m2": 6.04, "asymmetry": 0.45, "Vzz_axis": "along c", "isotope": "69Ga", "quadrupole_coupling_size_MHz": 25.0, "highest_NQR_line_MHz": 12.9}, "Ga2": {"Vzz_1e21_V_per_m2": 7.02, "asymmetry": 0.7, "Vzz_axis": "at right angles to c", "isotope": "69Ga", "quadrupole_coupling_size_MHz": 29.0, "highest_NQR_line_MHz": 15.7}}}, "ground_state": {"method": "r²SCAN", "program": "our DFT code", "energy_above_hull_meV_per_atom": 61, "magnetic_order": "none"}, "notes_on_the_results": {"notes": ["By Löwdin's projections, Ga1's p orbital along the axis of Vzz holds 0.65 electrons, and the two across it 0.82 each on average; Ga2's p orbital along the axis of Vzz holds 0.69 electrons, and the two across it 0.85 each on average. These counts move charge from anions to cations, so they compare only between sites with like neighbours, and to about 0.03 electron. In our tests an imbalance of under 0.2 electron followed the gradient poorly.", "At Sc and Ni, a coarser mesh of k-points may change the gradient by up to a quarter, or by 0.04 × 10²¹ V/m² where it is small."]}, "run_times": {"this_property": ["Our DFT code, r²SCAN single point with electric field gradients (13 atoms, 1,215 k-points): 10 s on 16 vCPUs (AMD EPYC).", "Our DFT code, r²SCAN single point with electric field gradients (13 atoms, 500 k-points): 52 s on 4 vCPUs (Intel Xeon).", "Our DFT code, r²SCAN single point (13 atoms, 500 k-points): 64 s on 4 vCPUs (Intel Xeon).", "Together these used 10 vCPU-minutes."]}}